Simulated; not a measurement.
{"formula": "Ag3RuBr7", "space_group": "Cm", "property": "relaxed structure and formation energy", "method": {"name": "r²SCAN+rVV10", "program": "dft"}, "notes": ["A learned potential took the relaxation's first steps, and DFT finished it. No distortion of lower symmetry was looked for, except any that an order of spins or orbitals brings, so the crystal may be unstable against one.", "The hull is built from a list of measured and predicted phases of these elements, in the same method. Most of those were relaxed by a learned potential and then loosely by DFT, which in a few left the potential's cell as it was.", "In our tests the cohesive energies of 22 transition metals missed by 0.4 eV per atom on average, and a compound carries its elements' errors in proportion.", "A label such as Ag1 counts that element's sites, in the structure's order.", "The formation energy is relative to fcc Ag, hcp Ru and solid Br₂.", "Our list of phases has no other structure of this formula, so none was compared.", "Without a U, r²SCAN+rVV10 can turn an insulating oxide or halide with moments into a metal.", "The calculation leaves out spin–orbit coupling, which is strong on Ru, and can change or remove the moments, and with them the order and any gap.", "r²SCAN+rVV10 can give a metal moments that are too large, or that the real one lacks, and can choose the wrong order."], "caution": "Some of these results are doubtful; see the notes after them.", "values": {"formation_energy_eV_per_atom": -0.342, "energy_above_hull_meV_per_atom": 59, "cohesive_energy_eV_per_atom": 2.76, "band_gap_eV": 0.0, "states_at_fermi_level_per_eV_per_atom": 0.11, "unenhanced_sommerfeld_coefficient_mJ_per_K2_per_mol_of_atoms": 0.26, "density_g_per_cm3": 5.65, "volume_Å3_per_atom": 26.28, "magnetic_order": "ferromagnetic", "kind_of_order_is_decided_in_this_method": false, "net_moment_μB_per_formula_unit": 2.0, "dimensions_of_bonding": 3, "is_polar": true, "nearest_neighbours_Å": {"Ru–Br": 2.47, "Ag–Br": 2.61}, "neighbours": {"Ag1": "3 Br (1 at 2.63, 1 at 2.70 and 1 at 2.75 Å) [AgBr₃, flat, with angles of 81, 125 and 153°]", "Ag2": "5 Br at 2.61 to 3.12 Å [2 more Br at 3.61 Å]", "Ru": "6 Br (2 at 2.47, 3 at 2.50 and 1 at 2.52 Å) [RuBr₆ octahedron]", "Br1 and Br4": "1 Ru at 2.47 to 2.50 Å and 1 Ag at 2.61 to 2.63 Å (Ru–Br–Ag 105 to 113°)", "Br2": "1 Ru at 2.52 Å and 3 Ag (1 at 2.75 and 2 at 3.12 Å)", "Br3": "3 Ag at 2.70 Å", "Br5": "1 Ru at 2.50 Å and 2 Ag at 2.64 and 2.95 Å"}, "shortest_distances_of_other_pairs_Å": {"Ag–Ag": 3.73}, "lowest_mixture_of_other_formulas": [{"formula": "Ag5Br6", "space_group": "C2/m", "share_of_atoms": 0.6, "formation_energy_eV_per_atom": -0.418, "structure_is_from": "Alexandria"}, {"formula": "RuBr3", "space_group": "Pmmn", "share_of_atoms": 0.218, "formation_energy_eV_per_atom": -0.405, "structure_is_from": "the Materials Project"}, {"formula": "RuBr4", "space_group": "Pbca", "share_of_atoms": 0.182, "formation_energy_eV_per_atom": -0.344, "structure_is_by_analogy": true}], "energy_above_that_mixture_meV_per_atom": 59}, "structure": {"cell": {"a": 8.777, "b": 10.257, "c": 6.637, "beta": 104.59}, "sites": [["Ag", "2a", 0, 0, 0], ["Ag", "4b", 0.0146, 0.2607, 0.6132], ["Ru", "2a", 0.4761, 0, 0.0852], ["Br", "2a", 0.27, 0, 0.285], ["Br", "2a", 0.6762, 0, 0.8721], ["Br", "2a", 0.9682, 0, 0.584], ["Br", "4b", 0.1292, 0.3256, 0.3006], ["Br", "4b", 0.3286, 0.1751, 0.8544]], "relaxed_in": "r²SCAN+rVV10", "before_relaxation": {"source": "a calculated one from the Alexandria database", "space_group": "Cm", "cell": {"a": 9.174, "b": 10.447, "c": 6.923, "beta": 104.89}, "sites": [["Ag", "2a", 0, 0, 0], ["Ag", "4b", 0.0567, 0.2518, 0.6658], ["Ru", "2a", 0.4803, 0, 0.107], ["Br", "2a", 0.2629, 0, 0.2656], ["Br", "2a", 0.688, 0, 0.9199], ["Br", "2a", 0.9684, 0, 0.6049], ["Br", "4b", 0.1181, 0.3297, 0.3298], ["Br", "4b", 0.355, 0.1731, 0.865]]}}, "notes_on_the_results": {"notes": ["The states at the Fermi level are averaged over about 0.1 eV. Its bands overlap so little that this average may be what gives it most of them, so they and the Sommerfeld coefficient are only rough.", "The crystal's relaxation moved far from the starting structure.", "Through its 3 Br, Ag1 shares corners with 4 Ag (Ag–Br–Ag 87 to 117°) and 2 Ru. Through its 5 Br, Ag2 shares an edge with 1 Ru, and corners with 6 Ag (Ag–Br–Ag 87 to 163°) and 2 Ru. Through its 6 Br, Ru shares edges with 2 Ag, and corners with 6 Ag.", "The magnetic order is undecided, since the lowest states are too close to rank with confidence.", "Any gap is under 0.05 eV, as the valence and conduction bands touch or nearly do. They are at most 0.02 eV apart."], "on_the_method": {"known_error": "On compounds with a large volume per atom in our tests, it missed measured formation enthalpies by 0.06 eV per atom and volumes by 1.7% on average. Its competing phases and elements may have used any of our builds. Put on one zero, their energies agreed within 0.13 meV per atom in nine of ten, but about one magnetic run in fifty ended in another state."}}, "run_times": {"relaxation_and_ground_state": ["The learned potential PET-MAD, first guess at the structure, which DFT may not use (11 atoms): 17 s on 4 vCPUs (Intel Xeon).", "r²SCAN+rVV10 single point, 2 runs (11 atoms): 21 s (75 k-points, light settings) and 58 s (36 k-points, spin-polarised) on 4 vCPUs (Intel Xeon).", "r²SCAN+rVV10 single point, 17 runs (spin-polarised): from 6 s (11 atoms, 72 k-points, light settings) to 3.2 min (22 atoms, 192 k-points) on 16 vCPUs, summing to 8.3 min.", "r²SCAN+rVV10 relaxation (11 atoms, 147 k-points, spin-polarised, 8 steps): 44 s on 16 vCPUs (Intel Xeon).", "r²SCAN+rVV10 single point with band energies, 5 runs (11 atoms, 384 k-points, spin-polarised): from 35 s (bands at 27 k-points) to 1.7 min (bands at 258 k-points) on 16 vCPUs, summing to 5.3 min.", "Together these used 3.9 vCPU-hours."]}}